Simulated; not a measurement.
{"film": "Ti5Si3", "face": "Ti₅Si₃(0001)", "precursor": "TiCpCl3", "co_reactants": ["SiH4", "H2"], "abbreviations": {"CpH": "cyclopentadiene, C5H6", "Cp": "cyclopentadienyl, C5H5"}, "about": "A calculated cycle of thermal atomic layer deposition (ALD), in growth on one face of the film itself, so it says nothing of nucleation on another material. Its values are calculated, and use a measurement only where they say so. The precursor and the process may never have been tried, and volatility wasn't calculated. * marks an adsorbed species, (g) a gas and (s) a solid. Formulas show which atoms are joined, and no multiple bonds.", "caveat": "In rev-vdW-DF2's tests of this slab with Cl, CO and an adatom, a finer k-mesh than the energies' moved an energy of adsorption by up to 0.005 eV (0.2%), and more held layers by 0.08 eV (3.8%), where the percentages are of those energies' mean size. The moments lie in the slab's held underside, and the calculated crystal has none. They vary by a few μB a cell with the method and the k-mesh, at little cost in energy. r²SCAN+rVV10 would make the clean slab a stronger magnet, and 10 meV an atom lower than without spin, but that state isn't used.", "series": ["Thermal ALD on Ti₅Si₃(0001) with SiH4 and then H2, in which the metal's precursor changes", "Thermal ALD on Ti₅Si₃(0001) from TiCpCl3, in which the co-reactant changes", "Thermal ALD from TiCpCl3 and SiH4 and then H2, in which the film or its face changes"], "conditions": "TiCpCl3 at 10 Pa for 2 s, then SiH4 at 100 Pa for 10 s, then H2 at 100 Pa for 10 s, each followed by 5 s in vacuum.", "method": {"slab": "The slab was cut from the crystal at rev-vdW-DF2's lattice (a = 7.444, c = 5.105 Å), and is 7.7 Å thick, with its lowest 53% of atoms held and Si and Ti outermost. In rev-vdW-DF2 it had the lowest surface energy of 13 endings of 3 low-index faces that aren't polar, each in its smallest cell, at chemical potentials midway between those of the film's equilibria with its two neighbouring solids. It's a magnet in rev-vdW-DF2, with up to 0.3 μB on an atom, and the learned potentials that proposed its structures take no spin.", "dft": "Plane-wave PAW DFT in our DFT code. Each adsorbed fragment and each step was calculated alone on a slab about 11 to 14 Å wide. Learned potentials proposed poses and paths, and rev-vdW-DF2 gave the structures and the adsorbates' harmonic vibrations. r²SCAN+rVV10, optB88-vdW and RPBE are single points on those. optB88-vdW is close kin to rev-vdW-DF2, so their agreement shows little. RPBE has no dispersion, and can leave a molecule unbound on those structures, which acts as a false barrier to its landing, so its kinetics means little for bulky precursors. r²SCAN+rVV10 would make this slab a magnet, so for states with a moment it ran without spin, and rev-vdW-DF2's change with spin was added. ", "network": "The steps were listed by rule: the loss of each ligand, the scissions of small fragments, chosen transfers of H and of ligands, and the ways to volatile products. A step outside that list may be faster. A metal complex or silane that any of our cycles doses is taken only in the pose in which it lands, even where a step makes it on the face. Some have a form that is lower by 0.2 to about 2 eV, so such a step can be far too slow. A larger ligand breaks down only by the one or two routes that a rough search with the learned potential PET-MAD found easiest, and takes H in one order. That choice matters: for one Ru precursor, adding other cycles' carbon fragments cut the growth 7 to 600 times, and the precursor's own deposition thousands of times.", "rates": "Harmonic transition-state theory, on the adsorbates' own modes less a saddle's lowest, with those under 50 cm⁻¹ raised to that, and ideal gases with their full entropy. There's no tunnelling, and equivalent paths count once. Diffusion and a molecule's landing in its adsorbed state are assumed to have no barrier. An atom joins or leaves a solid, with no barrier, as a bare adatom. On a flat face a lone one usually lies well above the solid, so the last ligand may leave more easily at a real step or island. A metal atom can also do so with one of the face's O, as at a kink, and in a further run with one halogen. Either can give etching, which may or may not be real. Where DFT's layers of a compound film's own elements, or of Al or Zn, gather into islands, atoms also pass straight between those and the solids, which can speed etching as well as growth, though a step's values are a lone adatom's. Other atoms first have to leave theirs.", "simulation": "Our own mean-field rate equations, with 15 sites a nm² and nothing fitted to measurements, ran from the clean face for up to 100 cycles. Residues can go on building up for thousands, so even a growth that isn't marked as still changing may later fall, or stop. By-products never return, one with a metal, Si or B but no C or H leaves no faster than its vapour pressure in that functional allows (where it isn't also a reactant, and the calculated solids and 100 Pa of O2 can make it up; RPBE's is often many powers of ten above the others', and can give false etching), and the face keeps its structure. In a cycle, residues stay on top and block the face, and a solid that their chemical potentials favour is only noted. The precursor was also run by itself, on the steps that all its cycles on this face share, and once more with its metal's carbides, nitrides, oxides and phosphides free to grow and one atomic layer of the film within reach. Any carbon of its own can also become graphite, with no barrier, in a third such run, and in no other. In those three its own O, and its N except on a nitride, are crowded as its other fragments are. No other solid has a surface of its own, so the model can miss the growth of an oxide that ends a real window. The cycles ended sooner only where they repeated exactly, or were very slow to integrate. Any others are marked as still changing if their deposit varied by over 5% plus 0.005 atoms a nm² in the last 30, unless they swing. A swing's mean can depend on the time steps. The metal and each calculated compound of the film's two elements can grow, with no barrier to nucleation or to mixing, though a bare metal atom reaches a compound only through its pure solid, and one atomic layer of the earlier film can react in each cycle, or in the whole of a reactant's run by itself. Many windows rest on that depth. Si or B that nothing takes up stays adsorbed, so its dose limits itself by assumption. Bare foreign adatoms that are under 1e-20 a site name no solid, unless the face also holds islands of them, or bare carbon chains.", "crowding": "A fragment's binding weakens as in DFT's layers of it, or of one with the same two or more atoms other than H, and steeply beyond the densest, which a small cell can make too sharp for a large ligand. Any other, and NH3, is raised by the layer's spreading pressure times its van der Waals footprint, and if it's volatile by at most its binding. Any attraction in DFT's layers is left out, unless single atoms gather into islands. A gas with a calculated vapour pressure counts as volatile above 1e-4 Pa, a sharp switch that can itself start or stop the growth. Only this cycle's own layers lend their curves, so another cycle on this face may crowd the same fragment differently. A molecule that may lie on top of the layer takes almost no room, so one that evaporates slowly can pile up past a layer. A metal complex's saddle is raised as its reactants are, and any other by the mean of its two sides. There are no hydrogen bonds between unlike species, so NH3 and H2O are hindered too much. In 5678 of our rev-vdW-DF2 calculations of a fragment or a saddle in a layer of another, made after this rule was chosen, the mean rise was 0.52 eV, and 0.80 eV by this rule, whose mean error was 0.50 eV (77% of the rises' mean size). 40% of those layers were of O, CO, Cl or F, and 75% on pure metals. A full layer can jam, since a step's products need their whole size in it, which can give a false lack of growth. Growth can be very sensitive to those sizes: making one residue 7% smaller cut one cycle's a hundredfold, and giving fragments that differ only in H their own sizes, in place of one, moved some onsets by over 200 K, in several functionals alike. The model also assumes that H crowds only H, that bare metal atoms crowd only each other, that a co-reactant's own O, N, halogen, Si, B, Al or Zn species crowd only each other (but for O beside a halide or oxide precursor), and that all the rest crowd each other. In DFT's layers those groups do crowd each other. The assumption stands in for a real layer's defects and for reactions on top of it, so the groups' amounts can add up to more than a real face holds. One further run has a single group. Where a layer was calculated in two cells, and its lone fragment binds more strongly in the wider one than in the narrower, that gain is left out, as is any smaller repulsion."}, "checks_against_measurements": ["This model missed our pass mark against published processes (70% of each outcome right, and temperatures within 50 K, better than guessing their median and 75% in order). So did an earlier version, whose cases guided its changes. It ran at its own doses, on flat faces, and is fitted to no case, but wasn't built blind to any. Growth counted, self-limited or not, at any temperature that the paper tried, unless one foreign solid stayed favoured. The figures are rev-vdW-DF2's. Its new cases are too few for a pass. Of 6 processes that grew the metal, it grew it in 3, but all of those are just old cases with one more dose. In 6 that grew an oxide or a nitride, it grew no metal, but nothing else either. For 7 precursors, its temperatures of decomposition were a mean 219 K from the published ones (42% of the absolute temperature; +162 K with its sign), or 120 K (23%; +40 K) if their carbon can become graphite, against 85 K for guessing their median. Many of the published ones are only upper bounds, and one is disputed. On the old cases, which are no test of the changes, it grew the metal in 19 of the 24 that did (RPBE in 4, and rev-vdW-DF2 in 2 if every adsorbate crowds every other), and wrongly in 3 of the 11 that didn't. It was off by 78 K (16%; +58 K) in 18 lowest reported temperatures of growth, against 47 K for guessing, and by 267 K (50%; +255 K) in 8 of decomposition, or 126 K (24%; +37 K) with graphite, against 86 K. Temperatures outside 50 to 650 °C count as those ends, and without graphite 9 of the 15 precursors didn't decompose below 650 °C. Most of the processes that grew the metal burn the ligands of Ru, Rh or Ir, and none confirms the model's growth from a chloride, or of a silicide or an aluminide.", "The model also missed our pass mark on published processes for Co, Cu, Ni, Pt, W and four nitrides, with no silicide or aluminide among them. They were listed beforehand, but the model was then changed after runs on closely related cycles, and a few weren't calculated. In rev-vdW-DF2 it grew the metal in 13 of 15 that did (7 if every adsorbate crowds every other, and 4 in RPBE), though two of those were only a Cu precursor's own decomposition. The count stayed at 13 until more of nitrogen's steps were added, which made it 14, but that came after these results had been seen, so the gain is no test. It grew the metal in just 2 of 12 more that had been set aside as poorer tests. It grew a conducting nitride in 2 of 10 that did, and only from 450 °C. Of 28 that gave an oxide, another nitride or nothing, it wrongly grew the conductor in 11 (4 with that crowding), and nothing in 14. With O₂ or O₃ as the only co-reactant, all 12 processes of Co, Cu, Ni and W really gave oxides, but it gave the metal in 7. It was off by a mean 122 K (23% of the absolute temperature; +89 K with its sign) in 11 lowest reported temperatures of growth, most of all on the nitrides, against 79 K for guessing their median. In 11 temperatures of decomposition, many only bounds and none on Cu or Ni, it was off by 264 K (51%; +264 K), or 135 K (26%; +84 K) with graphite, against 66 K. Those figures count as 650 °C the 2 that didn't grow below that, and the 7 that didn't decompose (1 with graphite).", "Against the tabulated enthalpies of 26 whole reactions of 12 precursors (halides, carbonyls and RuO₄), for each molecule of precursor, the mean absolute error was 1.57 eV (47% of the mean size) in rev-vdW-DF2, 1.59 (47%) in r²SCAN+rVV10, 1.94 (57%) in optB88-vdW and 1.76 (52%) in RPBE. Every one was too far uphill in every method, so the methods' spread doesn't show this error. VASP repeated three of them in all but RPBE, and was a further 0.05 to 0.36 eV uphill (2% to 13% of the error). In rev-vdW-DF2, 93 differences between them of over 0.3 eV (5.1 on average) were 15% off, and 95% had the right sign. So rev-vdW-DF2 missed our pass mark (0.5 eV and 15%). For 3 that burn two precursors' ligands, the mean absolute error was 5.53 eV (8.9% of the mean size) in rev-vdW-DF2, 4.46 (7.1%) in r²SCAN+rVV10, 5.67 (9.1%) in optB88-vdW and 4.88 (7.8%) in RPBE. So rev-vdW-DF2 missed our pass mark (the same).", "Against 15 barriers of small molecules on Ru, Rh, Ir and NiAl, derived from measurements (three are those of functionals that match molecular beams, one of them RPBE), the mean absolute error was 0.41 eV (46% of the mean size) in rev-vdW-DF2, 0.50 (55%) in r²SCAN+rVV10, 0.35 (39%) in optB88-vdW and 0.16 (18%) in RPBE. On average rev-vdW-DF2 put the 7 from the gas 0.56 eV (77%) too low, the 5 splittings on the surface 0.29 eV (31%) too low and the 3 recombinations 0.28 eV (22%) too high. In rev-vdW-DF2, 29 differences between them of over 0.2 eV (0.87 on average) were 58% off, and 86% had the right sign. So rev-vdW-DF2 missed our pass mark (0.2 eV and 25%, with differences under 50% off and 85% right in sign). RPBE met it. Trends between faces are barely tested. No measured case had a halogen, a precursor or a large ligand, or was on Mo or a silicide.", "Against 9 binding energies of H, O and small molecules on Ru, Rh and Ir, derived from measurements, the mean absolute error was 0.33 eV (29% of the mean size) in rev-vdW-DF2, 0.49 (43%) in r²SCAN+rVV10, 0.33 (29%) in optB88-vdW and 0.29 (25%) in RPBE. In rev-vdW-DF2, all of them were too strong. RPBE's error is mostly that of NH₃ and two alkanes, which it binds too weakly or not at all. In rev-vdW-DF2, 7 differences between them of over 0.2 eV (0.61 on average) were 25% off, and 100% had the right sign. So rev-vdW-DF2 missed our pass mark (0.2 eV and 25%, with differences under 50% off and 85% right in sign). Trends between faces are barely tested. No measured case had a halogen, a precursor or a large ligand, or was on Mo or a compound."], "this_network": {"fragments": 68, "steps": {"with a saddle": 83, "with no saddle on their lowest proposed path": 8, "with an estimated top": 7, "dropped, since a fragment of theirs falls apart by itself": 1}, "layers": 14}, "how_steps_are_given": "Each functional's list is the reaction energy and the barrier (electronic, in eV), and log10 of the rate constant per second at 200, 300 and 400 °C. All are for the bare face, and count from reactants that lie apart, so crowding changes them. A rate is the constant times each reactant's coverage, and a landing's is for one site at its dose's pressure. The bonds and the prefactor are rev-vdW-DF2's, and the prefactor goes with the electronic barrier at 300 °C. The lists of fastest steps rank only scissions, chosen transfers and desorption, and not additions or most other reverse steps, which may be faster.", "cycle": {"simulation": "rev-vdW-DF2's at 400 °C", "outcome": "no growth of Ti5Si3, with solid SiC favoured", "route": "A closed route for one unit of film, which doesn't run at any useful rate. It's pieced together from the commonest steps in any of that simulation's cycles, with a preference for taking up a co-reactant and for ordinary by-products. On balance this route takes up no H2.", "net": {"reaction": "5 TiCpCl3(g) + 23 SiH4(g) → Ti5Si3(s) + 5 cyclo[CH(SiH3)CHCHCHCH](g) + 15 SiH3Cl(g) + 16 H2(g)", "electronic energy, and free energy at 200, 300 and 400 °C with each gas at 1 bar, in eV": {"rev-vdW-DF2": [6.09, 0.88, -0.1, -1.15], "r²SCAN+rVV10": [6.94, 1.73, 0.75, -0.3], "optB88-vdW": [7.25, 2.04, 1.06, 0.01], "RPBE": [6.61, 1.41, 0.42, -0.62]}, "agreement": "The functionals disagree on the sign at 300 °C, where they differ by up to 1.16 eV, or 199% of its mean size.", "by_other_methods": {"about": "Enthalpy at 298 K, partly from measurement. The gases and the solid's free atoms are in each method, in Gaussians, with rev-vdW-DF2's vibrations. The atoms condense by their elements' measured enthalpies of sublimation (CRC Handbook, 2000), and a compound forms from its elements in rev-vdW-DF2. It has no spin–orbit coupling, whose lowering of a heavy atom would put deposition further downhill. No rate or simulation uses it. Against the tabulated enthalpies of 12 reductions of gaseous halides and oxides by H₂, the mean absolute error was 0.46 eV (20% of the mean size) in ωB97M-V, 0.55 (23%) in ωB97M(2) and 0.35 (15%) in CCSD(T). So ωB97M-V missed our pass mark (0.5 eV and 15%). On the 26 reactions by which the slabs' methods were checked, the mean absolute error was 0.72 eV (21% of the mean size) in ωB97M-V, 0.85 (25%) in ωB97M(2) and 0.32 (9.4%) in CCSD(T). On the 3 that burn ligands, the mean absolute error was 1.68 eV (2.7% of the mean size) in ωB97M-V, 1.68 (2.7%) in ωB97M(2) and 0.32 (2.1%) in CCSD(T) (on the 1 that gave a value). No scored case had Rh or Ir.", "enthalpy_at_25_°C_eV": {"CCSD(T)": 4.49, "ωB97M-V": 1.41, "ωB97M(2)": 4.36}}}, "doses": [{"dose": "TiCpCl3", "sum": "5 TiCpCl3(g) + 3 Si* → Ti5Si3(s) + 5 cyclo[CCCCHCH]* + 15 Cl* + 15 H*", "steps": [{"step": "TiCpCl3(g) → TiCpCl3*", "times": "5", "rev-vdW-DF2": [-2.57, 0.0, 3.7, 3.7, 3.7], "r²SCAN+rVV10": [-2.69, 0.0, 3.7, 3.7, 3.7], "optB88-vdW": [-2.6, 0.0, 3.7, 3.7, 3.7], "RPBE": [-1.03, 0.0, 3.7, 3.7, 3.7]}, {"step": "TiCpCl3* → TiCpCl2* + Cl*, with no saddle by assumption", "times": "5", "note": "Many starts of TiCpCl3* fell apart as they relaxed on the learned potential PET-MAD, so the simulation lets it split and rejoin with no saddle, beside any path that has one. DFT didn't test that.", "reaction_energy_eV": {"rev-vdW-DF2": -2.63, "r²SCAN+rVV10": -2.61, "optB88-vdW": -2.4, "RPBE": -1.79}}, {"step": "TiCpCl2* → TiCpCl* + Cl*", "times": "5", "rev-vdW-DF2": [-0.6, 0.41, 8.7, 9.4, 9.9], "r²SCAN+rVV10": [-0.71, 0.35, 9.4, 10.0, 10.4], "optB88-vdW": [-0.6, 0.37, 9.1, 9.7, 10.2], "RPBE": [-0.51, 0.35, 9.4, 10.0, 10.4], "bonds_at_the_saddle": "Ti–Cl 3.27 Å", "log10_prefactor": 13.0}, {"step": "TiCpCl* → Ti(Cp)* + Cl*", "times": "5", "rev-vdW-DF2": [-0.61, 0.44, 7.8, 8.8, 9.4], "r²SCAN+rVV10": [-0.62, 0.5, 7.1, 8.2, 9.0], "optB88-vdW": [-0.65, 0.42, 8.0, 8.9, 9.6], "RPBE": [-1.1, 0.11, 11.3, 11.7, 11.9], "bonds_at_the_saddle": "Ti–Cl 2.80 Å", "log10_prefactor": 12.6}, {"step": "Ti(Cp)* → Ti(cyclo[CCHCHCHCH])* + H*", "times": "5", "rev-vdW-DF2": [-0.74, 5.8, 6.9, 7.7], "r²SCAN+rVV10": [-0.78, 0.84, 5.1, 6.4, 7.3], "optB88-vdW": [-0.58, 0.88, 4.6, 6.0, 6.9], "RPBE": [-0.17, 1.09, 2.4, 4.2, 5.4], "bonds_at_the_saddle": "C–H 1.52 Å", "log10_prefactor": 13.7}, {"step": "Ti(cyclo[CCHCHCHCH])* → Ti* + cyclo[CCHCHCHCH]*", "times": "5", "rev-vdW-DF2": [0.32, 0.75, 4.6, 5.9, 6.9], "r²SCAN+rVV10": [0.43, 0.9, 3.0, 4.6, 5.8], "optB88-vdW": [0.36, 0.74, 4.7, 6.1, 7.1], "RPBE": [0.55, 0.95, 2.5, 4.3, 5.5], "bonds_at_the_saddle": "Ti–C 3.96 Å", "log10_prefactor": 12.6}, {"step": "cyclo[CCHCHCHCH]* → cyclo[CCCHCHCH]* + H*", "times": "5", "rev-vdW-DF2": [-1.62, 0.3, 10.9, 11.2, 11.5], "r²SCAN+rVV10": [-1.73, 0.31, 10.7, 11.1, 11.4], "optB88-vdW": [-1.61, 0.34, 10.4, 10.8, 11.1], "RPBE": [-1.49, 0.37, 10.1, 10.6, 10.9], "bonds_at_the_saddle": "C–H 1.44 Å", "log10_prefactor": 13.8}, {"step": "cyclo[CCCHCHCH]* → cyclo[CCCCHCH]* + H*", "times": "5", "rev-vdW-DF2": [-0.99, 1.29, 0.8, 2.9, 4.4], "r²SCAN+rVV10": [-1.05, 1.36, 0.0, 2.2, 3.8], "optB88-vdW": [-0.93, 1.37, -0.1, 2.2, 3.8], "RPBE": [-0.78, 1.44, -0.9, 1.5, 3.3], "bonds_at_the_saddle": "C–H 1.68 Å", "log10_prefactor": 14.2}, {"step": "Ti* → Ti(s)", "times": "5", "reaction_energy_eV": {"rev-vdW-DF2": 0.0, "r²SCAN+rVV10": -0.03, "optB88-vdW": -0.03, "RPBE": 0.03}}, {"step": "Ti(s) + Si* → TiSi(s)", "times": "5", "reaction_energy_eV": {"rev-vdW-DF2": -1.29, "r²SCAN+rVV10": -1.45, "optB88-vdW": -1.22, "RPBE": -1.39}}, {"step": "5/2 TiSi(s) → 1/2 Ti5Si3(s) + Si*", "times": "2", "reaction_energy_eV": {"rev-vdW-DF2": 0.51, "r²SCAN+rVV10": 0.6, "optB88-vdW": 0.47, "RPBE": 0.6}}]}, {"dose": "SiH4", "sum": "5 cyclo[CCCCHCH]* + 23 SiH4(g) → 5 cyclo[CH(SiH3)CHCHCHCH](g) + 18 Si* + 62 H*", "steps": [{"step": "SiH4(g) → SiH4*", "times": "23", "rev-vdW-DF2": [-2.4, 0.0, 5.2, 5.1, 5.1], "r²SCAN+rVV10": [-2.57, 0.0, 5.2, 5.1, 5.1], "optB88-vdW": [-2.27, 0.0, 5.2, 5.1, 5.1], "RPBE": [-1.66, 0.0, 5.2, 5.1, 5.1]}, {"step": "SiH4* → SiH3* + H*, with no saddle by assumption", "times": "23", "note": "Many starts of SiH4* fell apart as they relaxed on the learned potential PET-MAD, so the simulation lets it split and rejoin with no saddle, beside any path that has one. DFT didn't test that.", "reaction_energy_eV": {"rev-vdW-DF2": -1.04, "r²SCAN+rVV10": -1.08, "optB88-vdW": -1.04, "RPBE": -0.99}}, {"step": "SiH3* → SiH2* + H*", "times": "18", "rev-vdW-DF2": [-0.64, 0.56, 7.4, 8.4, 9.1], "r²SCAN+rVV10": [-0.66, 0.68, 6.1, 7.3, 8.2], "optB88-vdW": [-0.6, 0.59, 7.2, 8.2, 8.9], "RPBE": [-0.5, 0.75, 5.5, 6.8, 7.7], "bonds_at_the_saddle": "Si–H 2.02 Å", "log10_prefactor": 13.4}, {"step": "SiH2* → SiH* + H*", "times": "18", "rev-vdW-DF2": [-0.86, 0.38, 9.8, 10.5, 10.9], "r²SCAN+rVV10": [-0.9, 0.35, 10.1, 10.7, 11.1], "optB88-vdW": [-0.84, 0.41, 9.5, 10.2, 10.7], "RPBE": [-0.8, 0.33, 10.3, 10.9, 11.3], "bonds_at_the_saddle": "Si–H 2.12 Å", "log10_prefactor": 13.8}, {"step": "SiH* → Si* + H*", "times": "18", "rev-vdW-DF2": [-0.9, 0.25, 10.6, 11.0, 11.3], "r²SCAN+rVV10": [-0.99, 0.23, 10.7, 11.1, 11.4], "optB88-vdW": [-0.88, 0.27, 10.3, 10.7, 11.1], "RPBE": [-0.83, 0.26, 10.5, 10.9, 11.2], "bonds_at_the_saddle": "Si–H 2.11 Å", "log10_prefactor": 13.2}, {"step": "cyclo[CCCCHCH]* + H* → cyclo[CCCHCHCH]*", "times": "5", "rev-vdW-DF2": [0.99, 2.27, -10.6, -6.4, -3.4], "r²SCAN+rVV10": [1.05, 2.41, -12.0, -7.6, -4.5], "optB88-vdW": [0.93, 2.3, -10.9, -6.6, -3.6], "RPBE": [0.78, 2.22, -10.0, -5.9, -3.0], "bonds_at_the_saddle": "C–H 1.68 Å", "log10_prefactor": 13.6}, {"step": "cyclo[CCCHCHCH]* + H* → cyclo[CCHCHCHCH]*", "times": "5", "rev-vdW-DF2": [1.62, 1.91, -6.7, -3.2, -0.8], "r²SCAN+rVV10": [1.73, 2.04, -8.1, -4.3, -1.7], "optB88-vdW": [1.61, 1.95, -7.1, -3.6, -1.0], "RPBE": [1.49, 1.86, -6.1, -2.7, -0.3], "bonds_at_the_saddle": "C–H 1.44 Å", "log10_prefactor": 13.6}, {"step": "cyclo[CCHCHCHCH]* + H* → (Cp)*", "times": "5", "rev-vdW-DF2": [0.9, 1.66, -4.7, -1.6, 0.6], "r²SCAN+rVV10": [1.01, 1.79, -6.0, -2.7, -0.4], "optB88-vdW": [0.83, 1.65, -4.6, -1.5, 0.7], "RPBE": [0.69, 1.54, -3.4, -0.5, 1.5], "bonds_at_the_saddle": "C–H 1.53 Å", "log10_prefactor": 13.0}, {"step": "(Cp)* + SiH3* → cyclo[CH(SiH3)CHCHCHCH]*", "times": "5", "note": "Its lowest proposed path only rose, with no saddle, so the barrier is a lower bound for that path.", "rev-vdW-DF2": [1.71, 1.71, -4.8, -1.4, 0.9], "r²SCAN+rVV10": [1.7, 1.7, -4.6, -1.3, 1.0], "optB88-vdW": [1.6, 1.6, -3.6, -0.5, 1.7], "RPBE": [1.0, 1.13, -0.1, 2.1, 3.6], "log10_prefactor": 13.6}, {"step": "cyclo[CH(SiH3)CHCHCHCH]* → cyclo[CH(SiH3)CHCHCHCH](g)", "times": "5", "rev-vdW-DF2": [2.68, 2.68, -10.0, -5.1, -1.7], "r²SCAN+rVV10": [2.84, 2.84, -11.8, -6.6, -3.0], "optB88-vdW": [2.58, 2.58, -9.0, -4.3, -1.0], "RPBE": [1.64, 1.64, 1.1, 4.0, 6.1], "log10_prefactor": 18.4}]}, {"dose": "H2", "sum": "15 Cl* + 15 Si* + 77 H* → 15 SiH3Cl(g) + 16 H2(g)", "steps": [{"step": "Si* + H* → SiH*", "times": "15", "rev-vdW-DF2": [0.9, 1.14, 1.4, 3.5, 5.0], "r²SCAN+rVV10": [0.99, 1.22, 0.6, 2.8, 4.4], "optB88-vdW": [0.88, 1.16, 1.2, 3.3, 4.8], "RPBE": [0.83, 1.09, 2.0, 3.9, 5.3], "bonds_at_the_saddle": "Si–H 2.11 Å", "log10_prefactor": 13.5}, {"step": "SiH* + Cl* → SiHCl*", "times": "15", "note": "Its lowest proposed path only rose, with no saddle, so the barrier is a lower bound for that path.", "rev-vdW-DF2": [1.1, 1.25, -0.4, 2.0, 3.6], "r²SCAN+rVV10": [1.14, 1.33, -1.2, 1.3, 3.0], "optB88-vdW": [1.07, 1.19, 0.3, 2.5, 4.1], "RPBE": [0.89, 1.04, 1.9, 3.8, 5.2], "log10_prefactor": 13.0}, {"step": "SiHCl* + H* → SiH2Cl*", "times": "15", "rev-vdW-DF2": [0.84, 1.22, 0.3, 2.6, 4.2], "r²SCAN+rVV10": [0.84, 1.37, -1.3, 1.3, 3.1], "optB88-vdW": [0.83, 1.2, 0.5, 2.8, 4.3], "RPBE": [0.76, 1.27, -0.2, 2.2, 3.8], "bonds_at_the_saddle": "Si–H 2.04 Å", "log10_prefactor": 13.3}, {"step": "SiH2Cl* + H* → SiH3Cl*, with no saddle by assumption", "times": "15", "note": "Many starts of SiH3Cl* fell apart as they relaxed on the learned potential PET-MAD, so the simulation lets it split and rejoin with no saddle, beside any path that has one. DFT didn't test that.", "reaction_energy_eV": {"rev-vdW-DF2": 1.08, "r²SCAN+rVV10": 1.15, "optB88-vdW": 1.05, "RPBE": 0.99}}, {"step": "SiH3Cl* → SiH3Cl(g)", "times": "15", "rev-vdW-DF2": [2.65, 2.65, -10.9, -6.1, -2.8], "r²SCAN+rVV10": [2.79, 2.79, -12.5, -7.4, -3.8], "optB88-vdW": [2.54, 2.54, -9.8, -5.2, -2.0], "RPBE": [1.71, 1.71, -0.9, 2.2, 4.3], "log10_prefactor": 17.2}, {"step": "2 H* → H2*", "times": "16", "rev-vdW-DF2": [2.3, 2.41, -12.1, -7.6, -4.4], "r²SCAN+rVV10": [2.49, 2.59, -14.1, -9.2, -5.8], "optB88-vdW": [2.28, 2.4, -12.1, -7.5, -4.4], "RPBE": [2.16, 2.29, -10.9, -6.5, -3.5], "bonds_at_the_saddle": "H–H 0.84 Å", "log10_prefactor": 13.6}, {"step": "H2* → H2(g)", "times": "16", "rev-vdW-DF2": [0.38, 0.38, 10.9, 11.4, 11.8], "r²SCAN+rVV10": [0.42, 0.42, 10.5, 11.1, 11.5], "optB88-vdW": [0.36, 0.36, 11.2, 11.7, 12.0], "RPBE": [0.17, 0.17, 13.0, 13.1, 13.1], "log10_prefactor": 14.8}]}]}, "competing_reactions": {"fastest_steps_of_each_reactant_and_ligand": {"TiCpCl3*": [{"step": "TiCpCl3* → TiCpCl2* + Cl*", "note": "Its top isn't a converged saddle, but is held where a learned potential's was.", "rev-vdW-DF2": [-2.63, 0.01, 12.1, 12.1, 12.1], "r²SCAN+rVV10": [-2.61, 0.01, 12.1, 12.1, 12.1], "optB88-vdW": [-2.4, 0.01, 12.2, 12.2, 12.2], "RPBE": [-1.79, 0.0, 12.3, 12.3, 12.3], "log10_prefactor": 12.2}, {"step": "TiCpCl3* → Ti(cyclo[CCHCHCHCH])Cl3* + H*", "note": "Its lowest proposed path had no saddle. Any further barrier is the height of a pose on that path over the lowest one.", "rev-vdW-DF2": [-2.32, 6.0, 7.2, 8.0], "r²SCAN+rVV10": [-2.31, 0.76, 6.2, 7.3, 8.1], "optB88-vdW": [-2.06, 6.1, 7.2, 8.1], "RPBE": [-1.33, 0.84, 5.4, 6.7, 7.6], "log10_prefactor": 14.0}, {"step": "TiCpCl3* → TiCl3* + (Cp)*", "rev-vdW-DF2": [-1.88, 1.34, -0.1, 2.3, 4.0], "r²SCAN+rVV10": [-1.84, 1.42, -0.9, 1.6, 3.4], "optB88-vdW": [-1.69, 1.3, 0.3, 2.6, 4.2], "RPBE": [-1.31, 1.49, -1.7, 1.0, 2.9], "bonds_at_the_saddle": "Ti–C 2.25 Å", "log10_prefactor": 14.0}, {"step": "TiCpCl3* → TiCpCl3(g)", "rev-vdW-DF2": [2.57, 2.57, -8.2, -3.6, -0.4], "r²SCAN+rVV10": [2.69, 2.69, -9.5, -4.7, -1.4], "optB88-vdW": [2.6, 2.6, -8.5, -3.9, -0.7], "RPBE": [1.03, 1.03, 8.1, 9.9, 11.0], "log10_prefactor": 19.0}], "SiH4*": [{"step": "SiH4* → SiH3* + H*, with no saddle by assumption", "values": "as above"}, {"step": "SiH4* → SiH3* + H*", "rev-vdW-DF2": [-1.04, 0.42, 9.0, 9.7, 10.3], "r²SCAN+rVV10": [-1.08, 0.48, 8.3, 9.2, 9.8], "optB88-vdW": [-1.04, 0.43, 8.9, 9.6, 10.2], "RPBE": [-0.99, 0.48, 8.4, 9.2, 9.8], "bonds_at_the_saddle": "Si–H 2.81 Å", "log10_prefactor": 13.4}, {"step": "SiH4* → SiH4(g)", "rev-vdW-DF2": [2.4, 2.4, -8.9, -4.5, -1.4], "r²SCAN+rVV10": [2.57, 2.57, -10.7, -6.0, -2.7], "optB88-vdW": [2.27, 2.27, -7.5, -3.3, -0.4], "RPBE": [1.66, 1.66, -0.9, 2.1, 4.2], "log10_prefactor": 16.6}], "H2*": [{"step": "H2* → 2 H*", "rev-vdW-DF2": [-2.3, 0.1, 11.6, 11.7, 11.8], "r²SCAN+rVV10": [-2.49, 0.1, 11.6, 11.8, 11.9], "optB88-vdW": [-2.28, 0.12, 11.4, 11.6, 11.7], "RPBE": [-2.16, 0.12, 11.4, 11.6, 11.7], "bonds_at_the_saddle": "H–H 0.84 Å", "log10_prefactor": 12.7}, {"step": "H2* → H2(g)", "values": "as above"}, {"step": "H2* + Cl* → HCl* + H*", "note": "Its top isn't a converged saddle, but is held where a learned potential's was.", "rev-vdW-DF2": [1.39, 1.59, -3.3, -0.6, 1.4], "r²SCAN+rVV10": [1.4, 1.61, -3.5, -0.7, 1.2], "optB88-vdW": [1.4, 1.6, -3.5, -0.7, 1.3], "RPBE": [1.17, 1.42, -1.5, 1.0, 2.7], "log10_prefactor": 13.4}], "(Cp)*": [{"step": "(Cp)* → cyclo[CCHCHCHCH]* + H*", "rev-vdW-DF2": [-0.9, 0.76, 6.1, 7.3, 8.1], "r²SCAN+rVV10": [-1.01, 0.78, 5.9, 7.1, 8.0], "optB88-vdW": [-0.83, 0.82, 5.4, 6.8, 7.7], "RPBE": [-0.69, 0.85, 5.1, 6.5, 7.4], "bonds_at_the_saddle": "C–H 1.53 Å", "log10_prefactor": 14.0}]}, "the_precursor_alone": {"about": "One dose and purge of the precursor on the clean face at 400 °C, in rev-vdW-DF2's simulation.", "gases_given_off_less_taken_up_per_nm2": {"H2(g)": 4.7, "TiCpCl3(g)": -3.9, "TiCl4(g)": 2.8, "TiCl3(g)": 0.066}, "left_on_each_nm2": {"cyclo[CCCCHCH]*": 3.8, "Ti*": 0.93}, "one_of_its_routes": "TiCpCl3(g) → 3/4 TiCl4(g) + 1/4 Ti* + cyclo[CCCCHCH]* + 3/2 H2(g)", "steps": [{"step": "TiCpCl3(g) → TiCpCl3*", "values": "as above"}, {"step": "TiCpCl3* → TiCpCl2* + Cl*, with no saddle by assumption", "values": "as above"}, {"step": "TiCpCl2* → TiCpCl* + Cl*", "values": "as above"}, {"step": "TiCpCl* → Ti(Cp)* + Cl*", "values": "as above"}, {"step": "Ti(Cp)* → Ti(cyclo[CCHCHCHCH])* + H*", "values": "as above"}, {"step": "Ti(cyclo[CCHCHCHCH])* → Ti* + cyclo[CCHCHCHCH]*", "values": "as above"}, {"step": "cyclo[CCHCHCHCH]* → cyclo[CCCHCHCH]* + H*", "values": "as above"}, {"step": "cyclo[CCCHCHCH]* → cyclo[CCCCHCH]* + H*", "values": "as above"}, {"step": "Ti* + Cl* → TiCl*", "times": "3/4", "rev-vdW-DF2": [0.4, 0.86, 4.0, 5.6, 6.7], "r²SCAN+rVV10": [0.39, 0.9, 3.6, 5.3, 6.5], "optB88-vdW": [0.36, 0.82, 4.5, 6.0, 7.1], "RPBE": [0.2, 0.74, 5.3, 6.7, 7.6], "bonds_at_the_saddle": "Ti–Cl 2.94 Å", "log10_prefactor": 13.2}, {"step": "TiCl* + Cl* → TiCl2*", "times": "3/4", "rev-vdW-DF2": [0.51, 0.85, 4.0, 5.6, 6.7], "r²SCAN+rVV10": [0.51, 0.89, 3.6, 5.3, 6.4], "optB88-vdW": [0.47, 0.8, 4.6, 6.1, 7.1], "RPBE": [0.37, 0.74, 5.2, 6.6, 7.5], "bonds_at_the_saddle": "Ti–Cl 2.83 Å", "log10_prefactor": 13.1}, {"step": "TiCl2* + Cl* → TiCl3*", "times": "3/4", "rev-vdW-DF2": [0.57, 0.94, 3.1, 4.8, 6.0], "r²SCAN+rVV10": [0.56, 0.98, 2.7, 4.5, 5.8], "optB88-vdW": [0.53, 0.9, 3.5, 5.2, 6.4], "RPBE": [0.45, 0.88, 3.7, 5.4, 6.5], "bonds_at_the_saddle": "Ti–Cl 2.91 Å", "log10_prefactor": 13.1}, {"step": "TiCl3* + Cl* → TiCl4*, with no saddle by assumption", "times": "3/4", "note": "Many starts of TiCl4* fell apart as they relaxed on the learned potential PET-MAD, so the simulation lets it split and rejoin with no saddle, beside any path that has one. DFT didn't test that.", "reaction_energy_eV": {"rev-vdW-DF2": 2.29, "r²SCAN+rVV10": 2.37, "optB88-vdW": 2.17, "RPBE": 1.97}}, {"step": "TiCl4* → TiCl4(g)", "times": "3/4", "rev-vdW-DF2": [2.75, 2.75, -11.5, -6.6, -3.2], "r²SCAN+rVV10": [2.92, 2.92, -13.4, -8.1, -4.5], "optB88-vdW": [2.77, 2.77, -11.8, -6.8, -3.4], "RPBE": [1.37, 1.37, 3.1, 5.5, 7.1], "log10_prefactor": 17.6}, {"step": "2 H* → H2*", "times": "3/2", "values": "as above"}, {"step": "H2* → H2(g)", "times": "3/2", "values": "as above"}]}, "by_thermodynamics": {"about": "Each reactant's most favourable overall reaction by itself or with the film, whatever its rate, among the calculated solids and this network's gases, by rev-vdW-DF2's free energy at 300 °C.", "TiCpCl3": {"reaction": "32/5 Ti5Si3(s) + TiCpCl3(g) → 24/5 Ti5Si4(s) + 3/2 TiCl2(s) + 5/2 TiH2(s) + 5 TiC(s)", "electronic energy, and free energy at 200, 300 and 400 °C with each gas at 1 bar, in eV": {"rev-vdW-DF2": [-9.52, -8.27, -7.92, -7.57], "r²SCAN+rVV10": [-9.93, -8.68, -8.33, -7.98], "optB88-vdW": [-10.07, -8.82, -8.47, -8.12], "RPBE": [-4.8, -3.56, -3.21, -2.85]}, "agreement": "The functionals agree on the sign at 300 °C, where they differ by up to 5.26 eV, or 75% of its mean size."}, "SiH4": {"reaction": "13/5 Ti5Si3(s) + SiH4(g) → 11/5 Ti5Si4(s) + 2 TiH2(s)", "electronic energy, and free energy at 200, 300 and 400 °C with each gas at 1 bar, in eV": {"rev-vdW-DF2": [-3.05, -1.99, -1.78, -1.58], "r²SCAN+rVV10": [-3.14, -2.07, -1.87, -1.66], "optB88-vdW": [-3.02, -1.95, -1.75, -1.54], "RPBE": [-1.92, -0.85, -0.65, -0.44]}, "agreement": "The functionals agree on the sign at 300 °C, where they differ by up to 1.22 eV, or 81% of its mean size."}, "H2": "none"}, "decomposition_in_the_gas": {"method": "Single points in Gaussian bases in our DFT code, on PBE0-D3(BJ) structures, for the single steps that a search with the learned potential OrbMol-v2 found likeliest. Saddles have transition-state theory's rates, and bonds that break without one a ceiling, from rejoining at every collision. The rates are for 10 Pa of the vapour in 100 Pa of N2, and are forward ones alone, so less is lost where the products rejoin. Surfaces, chains and routes of several steps aren't counted, and can be far faster. Against 5 measured rates of silanes' and aluminium alkyls' eliminations at high pressure, the rates were off by a mean factor of 18.1 in ωB97M-V, 19.8 in PBE0-D3(BJ) and 86.0 in r²SCAN-D4. As free-energy barriers, in ωB97M-V, 8 differences between them of over 0.2 eV (0.68 on average) were 29% off, and 100% had the right sign. So ωB97M-V missed our pass mark (tenfold, with differences under 50% off and 85% right in sign). No transition metal's rate was checked, nor the slowing at low pressure. These rates aren't in the simulation.", "TiCpCl3": {"fastest_at_400_°C": "TiCpCl3 → TiCl3 + Cp", "doubts": ["Some of these results are doubtful; see the notes after them."], "log10 of a ceiling on the calculated channels' forward rate per second at 200, 300 and 400 °C": {"ωB97M-V": [-12.3, -6.8, -3.0], "PBE0-D3(BJ)": [-13.6, -7.9, -3.9], "r²SCAN-D4": [-15.0, -9.1, -4.9], "ωB97M(2)": [-17.0, -10.7, -6.3], "CCSD(T)": [-16.8, -10.5, -6.1]}, "notes_on_the_results": {"doubts": ["ωB97M-V's energy of TiCpCl3 → TiCl3 + Cp is 40 kJ/mol below CCSD(T)'s 346 (both electronic), so the main value is unsure."]}}, "SiH4": {"fastest_at_400_°C": "SiH4 → SiH2 + H2", "doubts": ["This molecule is one of the check's. At 837 °C and high pressure, ωB97M-V's rate for single molecules is 7.4 times too slow."], "log10 of the calculated channels' forward rate per second at 200, 300 and 400 °C": {"ωB97M-V": [-13.9, -9.4, -6.3], "PBE0-D3(BJ)": [-14.8, -10.2, -6.9], "r²SCAN-D4": [-15.2, -10.5, -7.2], "ωB97M(2)": [-14.9, -10.2, -7.0], "CCSD(T)": [-14.4, -9.8, -6.7]}}, "H2": {"fastest_at_400_°C": "H2 → 2 H", "log10 of a ceiling on the calculated channels' forward rate per second at 200, 300 and 400 °C": {"ωB97M-V": [-39.8, -31.6, -25.8], "PBE0-D3(BJ)": [-38.0, -30.1, -24.5], "r²SCAN-D4": [-39.4, -31.3, -25.6], "ωB97M(2)": [-39.8, -31.6, -25.8], "CCSD(T)": [-40.2, -31.9, -26.1]}}}}, "simulated_growth": {"about": "Simulated every 25 °C. Growth is the metal's atoms a nm² in the last cycle, and counts from 0.15. It's unlimited, as in chemical vapour deposition, if it's over 30 or if a dose of the precursor by itself still deposits over a quarter as much after 200 to 1,900 s of it, on the shared steps, which lack any traps or routes that this cycle's add. That deposit may then still be changing, by tenfold or more. What one reactant deposits otherwise is named at about that share, and etching is a net loss of the metal. Such rates assume an endless supply of gas. Self-limited growth needn't be saturated, since the cycle may clear the residues that stop a reactant by itself. A window is where growth is self-limited, the metal's share of the deposit is within 9 at.% of the film's, the precursor doesn't go on depositing with its residues, and no foreign solid is named. One is named only if it's favoured at the end of every dose (in unlimited growth, of the precursor's), among the elements and the incomplete set of compounds, nearly all binary, that were calculated. The face also has to hold over one atom a nm² of each of its foreign elements, even if only in whole ligands, so a solid may be favoured within a window too. Of several, the one that gains most for each of its atoms is named, though another may be more stable. All four functionals put every checked deposition from a halide, a carbonyl or RuO4 too far uphill, by about half of its enthalpy's mean size, so a lack of growth, or etching, may be false even where they agree.", "doubt": "The precursor's carbon has no sink in the model's main runs, so any that stays shuts the face, and limits the growth by assumption. A lack of deposition by the precursor alone, or a window's upper end, is therefore no sign that it's stable. In the other limit, if its carbon can also become graphite with no barrier, which may be too easy, the precursor alone still stops up to 650 °C in rev-vdW-DF2. Other residues, or fragments that don't reach bare C, can still shut the face, so that is no sign of stability either.", "rev-vdW-DF2": {"outcomes": {"50 to 200 °C": "no growth of Ti5Si3", "225 to 650 °C": "no growth of Ti5Si3, with solid SiC favoured"}, "°C": [100, 150, 200, 250, 300, 350, 400], "Ti in a cycle": [0, 0, 0.0087, 0, 0, 0, 0], "Si in a cycle": [0, 0.0077, 0.018, 0, 0.0052, 0, 0], "Ti from the precursor alone, with no sink for its carbon": [0, 0, 0, 0, 0, 0, 0], "Ti from the precursor alone, if its residues can form solids, and its carbon graphite, with no barrier": [0, 0, 0, 0, 0, 0, 0.017], "still_changing_in_the_last_cycle": "200 and 325 °C", "C left in broken ligands by its first dose": [7.5, 7.2, 7.1, 6.8, 6.6, 11, 19], "at_400_°C_where_the_cycles_give_no_growth": {"left_on_each_nm2": {"cyclo[CCCCHCH]*": 3.2, "C*": 1.1}}}, "r²SCAN+rVV10": {"°C": [100, 150, 200, 250, 300, 350, 400], "Ti in a cycle": [0, 0, 0.0083, 0.017, 0, 0, 0], "Si in a cycle": [0, 0, 0.021, 0.0051, 0, 0], "Ti from the precursor alone, with no sink for its carbon": [0, 0, 0, 0, 0, 0, 0], "Ti from the precursor alone, if its residues can form solids, and its carbon graphite, with no barrier": [0, 0, 0, 0, 0, 0, 0], "still_changing_in_the_last_cycle": "225 to 250 °C", "C left in broken ligands by its first dose": [7.5, 7.0, 7.1, 7.2, 6.2, 6.4, 11]}, "optB88-vdW": {"outcomes": {"50 to 100 °C": "no growth of Ti5Si3", "125 °C": "no growth of Ti5Si3, with solid TiH2 favoured", "150 to 175 °C": "no growth of Ti5Si3", "200 °C": "no growth of Ti5Si3; a dose converts or removes nearly all of the main solid within reach, so the amounts may depend on that assumed depth", "225 to 650 °C": "no growth of Ti5Si3, with solid SiC favoured"}, "°C": [100, 150, 200, 250, 300, 350, 400], "Ti in a cycle": [0, 0, 0.0074, 0, 0, 0, 0], "Si in a cycle": [0, 0, 0.088, 0.0056, 0, 0, 0], "Ti from the precursor alone, with no sink for its carbon": [0, 0, 0, 0, 0, 0, 0], "Ti from the precursor alone, if its residues can form solids, and its carbon graphite, with no barrier": [0, 0, 0, 0, 0, 0, 0], "still_changing_in_the_last_cycle": "175 to 200 °C", "C left in broken ligands by its first dose": [7.5, 7.1, 7.2, 7.0, 6.6, 8.5, 20], "at_400_°C_where_the_cycles_give_no_growth": {"left_on_each_nm2": {"cyclo[CCCCHCH]*": 3.7, "C*": 0.6}}}, "RPBE": {"outcomes": {"50 to 275 °C": "no growth of Ti5Si3", "300 to 650 °C": "no growth of Ti5Si3, with solid SiC favoured"}, "°C": [100, 150, 200, 250, 300, 350, 400], "Ti in a cycle": [0, 0.0073, 0.031, 0, 0, 0, 0], "Si in a cycle": [0, 0.0058, 0.05, 0, 0, 0, 0], "Ti from the precursor alone, with no sink for its carbon": [0, 0, 0, 0, 0, 0, 0], "Ti from the precursor alone, if its residues can form solids, and its carbon graphite, with no barrier": [0, 0, 0, 0, 0, 0, 0], "still_changing_in_the_last_cycle": "200 °C", "C left in broken ligands by its first dose": [5.3, 5.4, 5.5, 6.2, 8.5, 11, 11], "at_400_°C_where_the_cycles_give_no_growth": {"left_on_each_nm2": {"cyclo[CCCCHCH]*": 1.1}}}, "rev-vdW-DF2, if every adsorbate crowds every other": {"50 °C": "no growth of Ti5Si3, with solid TiH2 favoured", "75 to 125 °C": "no growth of Ti5Si3", "150 to 175 °C": "no growth of Ti5Si3, with solid TiH2 favoured", "200 to 250 °C": "no growth of Ti5Si3", "275 °C": "no growth of Ti5Si3, with solid TiC favoured", "300 °C": "no growth of Ti5Si3", "325 to 650 °C": "no growth of Ti5Si3, with solid SiC favoured"}, "rev-vdW-DF2, if a metal atom can join or leave the film with one halogen, as at a kink": {"50 to 200 °C": "no growth of Ti5Si3", "225 to 650 °C": "no growth of Ti5Si3, with solid SiC favoured"}}, "one_simulated_cycle": {"about": "Cycle 100 of rev-vdW-DF2's simulation at 400 °C, on each nm². Only the largest amounts are given.", "doses": [{"dose": "TiCpCl3", "gases_given_off_less_taken_up": {}, "left_after_its_purge": {"Si*": 17, "cyclo[CCCCHCH]*": 3.2, "H*": 2.1, "C*": 1.1, "CHCHC*": 0.63, "C2*": 0.092}, "change_in_solids": {}}, {"dose": "SiH4", "gases_given_off_less_taken_up": {}, "left_after_its_purge": {"Si*": 17, "cyclo[CCCCHCH]*": 3.2, "H*": 2.1, "C*": 1.1, "CHCHC*": 0.64, "C2*": 0.092}, "change_in_solids": {}}, {"dose": "H2", "gases_given_off_less_taken_up": {"H2(g)": -0.0088}, "left_after_its_purge": {"Si*": 17, "cyclo[CCCCHCH]*": 3.2, "H*": 2.1, "C*": 1.1, "CHCHC*": 0.64, "C2*": 0.092}, "change_in_solids": {}}]}, "simulated_window_up_to_400_°C": {"rev-vdW-DF2": "none", "r²SCAN+rVV10": "none", "optB88-vdW": "none", "RPBE": "none", "agreement": "No functional has one.", "rev-vdW-DF2, if every adsorbate crowds every other": "none", "rev-vdW-DF2, if a metal atom can join or leave the film with one halogen, as at a kink": "none"}}